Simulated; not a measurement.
{"material": "amorphous Si₅₂Sr₃₅Al₁₃ oxide", "nominal_atomic_percent": {"Al": 5.03, "O": 61.32, "Si": 20.12, "Sr": 13.54}, "how_its_cells_were_made": "The learned potential PET-MAD-S 1.6 cooled 6 melts of about 100 atoms (starting temperature 3900 to 4400 K) at 87 to 96 K/ps, with its pressure corrected to DFT's, to 45% of their starting temperature, and then to 300 K in a few ps. VASP, in r²SCAN+rVV10 without spin, then relaxed each glass's atoms and volume at 0 K. Springs kept the hot anions from pairing. So fast a quench leaves more disorder than a real glass has, and the composition may really crystallise or unmix.", "cell": "Number 1 of 6. One cell's values scatter about the glass's.", "atoms_in_the_cell": {"Al": 6, "O": 62, "Si": 20, "Sr": 13}, "structure": {"method": "A learned potential's quench, last relaxed in r²SCAN+rVV10 by our DFT code.", "cubic_cell_side_angstrom": 11.226, "positions_angstrom": {"Al": [[1.92, 0.39, 0.46], [7.22, 11.14, 7.52], [4.41, 4.24, 10.93], [3.76, 10.17, 5.14], [0.63, 6.83, 8.19], [8.71, 9.64, 9.48]], "O": [[5.42, 10.36, 4.58], [9.2, 11.15, 10.21], [3.48, 6.15, 7.04], [10.1, 6.53, 0.93], [3.68, 0.42, 0.47], [5.68, 3.19, 0.22], [4.56, 5.9, 0.23], [7.39, 10.03, 2.74], [6.31, 6.07, 2.01], [8.93, 4.55, 9.16], [1.56, 8.06, 7.24], [8.25, 5.51, 6.03], [1.42, 1.8, 1.51], [2.58, 9.28, 4.09], [3.07, 0.42, 4.03], [1.33, 7.7, 2.44], [7.18, 5.88, 10.66], [0.1, 3.96, 8.08], [3.99, 8.54, 6.08], [1.16, 4.35, 2.33], [0.8, 1.72, 7.0], [0.38, 8.44, 0.14], [3.89, 4.59, 9.29], [5.18, 1.37, 2.6], [1.55, 0.46, 10.01], [8.99, 8.46, 10.72], [9.37, 4.24, 3.45], [4.6, 7.34, 9.0], [6.23, 0.55, 0.38], [2.03, 6.3, 9.16], [0.1, 4.24, 10.65], [9.78, 9.46, 8.05], [6.47, 5.05, 8.21], [10.1, 2.3, 9.68], [10.72, 6.31, 6.92], [2.24, 6.86, 4.88], [3.83, 7.1, 2.8], [8.56, 1.05, 7.86], [7.94, 2.43, 1.3], [2.95, 3.67, 0.51], [7.88, 2.42, 4.67], [8.29, 6.9, 8.26], [6.2, 8.11, 0.42], [4.92, 10.01, 2.02], [1.13, 4.07, 5.63], [10.45, 9.34, 2.54], [4.75, 2.08, 5.12], [5.93, 1.01, 7.19], [9.02, 7.98, 5.95], [7.93, 10.23, 6.21], [3.25, 2.97, 3.16], [10.28, 1.79, 3.67], [7.08, 9.96, 8.83], [3.55, 11.21, 6.58], [7.5, 2.04, 9.91], [3.74, 2.56, 7.4], [6.08, 8.03, 3.66], [10.51, 10.26, 5.63], [9.95, 3.19, 5.95], [1.45, 10.31, 1.55], [5.35, 5.55, 4.41], [10.78, 6.89, 9.54]], "Si": [[3.61, 6.11, 8.76], [0.24, 3.16, 6.6], [2.55, 7.8, 3.53], [6.86, 2.08, 0.18], [5.95, 9.64, 3.25], [2.8, 7.51, 6.35], [4.43, 1.35, 6.66], [4.97, 0.28, 1.38], [0.51, 9.01, 1.67], [8.87, 1.28, 9.44], [9.38, 9.5, 6.47], [7.65, 5.61, 9.12], [9.41, 2.94, 4.41], [2.19, 3.2, 1.88], [9.13, 6.57, 6.82], [4.03, 1.63, 3.73], [10.29, 7.51, 10.91], [6.02, 6.55, 0.38], [5.34, 6.64, 3.25], [10.4, 3.89, 9.42]], "Sr": [[5.08, 9.46, 10.1], [0.72, 0.01, 3.84], [2.09, 2.67, 9.17], [3.45, 4.23, 5.52], [10.29, 3.09, 1.39], [6.1, 7.04, 6.64], [0.82, 10.75, 7.89], [6.79, 3.74, 2.97], [11.18, 5.65, 4.25], [8.36, 8.06, 1.9], [7.51, 3.23, 7.01], [1.49, 5.95, 0.39], [8.56, 0.12, 4.14]]}}, "density": {"method": "The volume that VASP's r²SCAN+rVV10 gave after the learned potential's quench.", "known_error": "It was 4% from the measured density (root mean square) in 45 oxide glasses and dense films.", "g_per_cm3": 3.35}, "thermal_conductivity": {"method": "Calculated by the harmonic theory of Allen and Feldman, in r²SCAN+rVV10 without spin, by our plane-wave PAW DFT code. That relaxed the cell's atoms again at its volume, to 0.003 eV/Å, and found its force constants by perturbation theory, at 500 eV and Γ. They were interpolated to 4×4×4 wavevectors, with the long-ranged forces of the Born charges. A mode's diffusivity sums its couplings to the others by the heat flux, and we gave that sum's delta function a Gaussian's standard deviation of 1.3 meV, which is four spacings of the lower half of the modes. The modes have Bose–Einstein statistics, and the structure is frozen at every temperature. Anharmonicity, the long free paths of sound waves, any electrons' heat and a film's interfaces are left out.", "known_error": "It usually reads low, and it failed its check on films. For about 55 bulk oxide glasses at room temperature, it gave a median 0.8 of the measured value, and 0.65 to 1.1 for eight in ten. About a quarter of those were measured as diffusivities, which we multiplied by our own heat capacities. For 19 oxide and nitride films the median was 0.8 too, but that range was 0.5 to 1.6, and it predicted the changes between one laboratory's films no better than assuming none. In–Zn and In–Ga–Zn oxides read 0.45 to 0.75, and no oxide of Hf or Zr could be checked. Other temperatures are nearly unchecked, and the cold values can be much lower still, as Si₃N₄'s was at 100 K.", "cautions": ["Some of these results are doubtful; see the notes after them."], "at_300_k_w_per_m_k": 0.658, "along_x_y_and_z_at_300_k_w_per_m_k": [0.631, 0.668, 0.675], "by_temperature_w_per_m_k": {"100 K": 0.366, "150 K": 0.48, "200 K": 0.558, "250 K": 0.615, "300 K": 0.658, "400 K": 0.718, "500 K": 0.755, "600 K": 0.78}, "notes_on_the_results": {"cautions": ["In this cell, some interpolated modes away from Γ are imaginary, and are left out."]}}, "dielectric_response": {"method": "Perturbation theory in r²SCAN+rVV10 by our DFT code, on a shifted 2×2×2 mesh, with the ions' part from the harmonic modes at Γ. One soft mode can dominate that part in a cell.", "known_error": "These weren't themselves checked against measurements. In 356 oxide cells both constants were a median 2% above those of a method in VASP, whose static constant erred by about 25% against measured oxides. That one was 1.6 to 1.8 times too high for five of nine films with much La or Zr, and only 0.4 to 0.6 of the four highest measured constants, those of Nb₂O₅, SrTa₂O₆, LaLuO₃ and a bismuth borate.", "electronic_dielectric_constant": 2.62, "static_dielectric_constant": 9.29, "mean_born_charges_e": {"Al": 2.69, "O": -1.75, "Si": 3.04, "Sr": 2.44}}, "run_times": ["r²SCAN+rVV10 relaxation, perturbation theory with a field and Allen–Feldman sums in our DFT code (101 atoms): 427 s on 16 vCPUs (AMD EPYC)."]}